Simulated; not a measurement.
{"formula": "Cs3Dy2YS6", "space_group": "C2/m", "property": "refractive index and optical absorption", "method": {"name": "r²SCAN+rVV10 by independent particles, moved to HSE06's gap, without excitons, local fields, phonons or spin–orbit coupling", "program": "our DFT code", "known_error": "We have no test with 4f electrons held in the core, and in our tests on 54 other crystals with direct gaps over 1.2 eV, it missed the refractive index measured below the gap by 3% on average."}, "notes": ["The 4f electrons of Dy are held in the core, so every transition from or to them is missing, and the real crystal can absorb light below these onsets.", "The onsets share the error of HSE06's gap. In our tests on six semiconductors with 4f electrons in the core, HSE06's gap was narrower than the measured one, mostly an edge of absorption, by 0.35 eV on average and by up to 0.6.", "Coordinates of k are in the reciprocal axes of the conventional cell.", "The remaining notes are on the crystal's structure and ground state.", "Dy is calculated as trivalent, with its 4f electrons held in the core, so their moment and levels are left out. Its PAW file is pslibrary's, regenerated with an added f projector that was set by agreement with VASP.", "The gap in r²SCAN+rVV10 is usually too narrow, but the 4f levels that are left out, above all Pr's and Tb's, can really lie inside a wide gap, and make the real one narrower still."], "values": {"refractive_index_at_long_wavelengths": 2.17, "electronic_permittivity": 4.72, "refractive_index_at_589_nm": 2.27, "refractive_index_at_589_nm_by_polarisation": {"perpendicular to the ab plane": 2.23, "along a": 2.29, "along b": 2.29}, "birefringence_at_long_wavelengths": 0.053, "birefringence_at_589_nm": 0.067, "abbe_number": 16, "onset_of_direct_absorption_at_1_per_μm_eV": 3.61, "onset_above_band_gap_eV": 0.59, "onset_of_direct_absorption_at_10_per_μm_eV": 3.76, "direct_absorption_at_589_nm_per_μm": 0, "efficiency_of_an_ideal_solar_cell_0.5_μm_thick_by_direct_absorption_percent": 0.7}, "structure": {"cell": {"a": 7.024, "b": 12.166, "c": 8.356, "beta": 106.28}, "sites": [["Cs", "2a", 0, 0, 0], ["Cs", "4g", 0, 0.3333, 0], ["Dy", "4h", 0, 0.1667, 0.5], ["Y", "2d", 0, 0.5, 0.5], ["S", "4i", 0.2271, 0, 0.6829], ["S", "8j", 0.2278, 0.3331, 0.6829]], "relaxed_in": "r²SCAN+rVV10", "starting_structure": "a calculated one from the Alexandria database"}, "ground_state": {"method": "r²SCAN+rVV10", "program": "our DFT code", "energy_above_hull_meV_per_atom": 3, "magnetic_order_without_4f_moments": "none"}, "notes_on_the_results": {"notes": ["Every transition is moved up by 0.62 eV, which makes the least direct gap 3.36 eV, as in HSE06. The band gap in HSE06 is 3.02 eV, and without phonons nothing is absorbed between the two.", "The transition across r²SCAN+rVV10's least direct gap, at a point near k = (0.5, 0.39, −0.5), is forbidden or nearly so: its Kane energy 2|p|²/m is under 0.01 eV. The first transition at that point whose mean Kane energy is 1 eV or more lies 0.28 eV higher.", "The polarisations' onsets lie close together: their spread, from where one reaches 1 per μm to where all do, is 0.04 eV.", "Up to 10 eV, the mean ε₂, smoothed by 0.1 eV, has peaks of 5.1 at 4.6 eV and 8.5 at 7.8 eV.", "Sunlight (AM1.5G) offers 1.8 mA/cm² above the band gap of 3.02 eV, of which a film 500 nm thick on a mirror, with no reflection at its front, absorbs 0.3 by direct transitions. With only the radiative loss of a perfect absorber with that gap, a film's efficiency would be 0.7%. With so indirect a gap a real film also absorbs with a phonon's help, as silicon does, and could be far more efficient."]}, "run_times": {"this_property": ["Our DFT code, HSE06 single point with band energies (12 atoms, 30 k-points, bands at 5 k-points): 3.0 min on 16 vCPUs (Intel Xeon).", "Our DFT code, r²SCAN+rVV10 single point with independent-particle optics (12 atoms, 48 k-points, 124 bands, k·p interpolation between the k-points): 1.7 min on 4 vCPUs (Intel Xeon).", "Our DFT code, r²SCAN+rVV10 single point with independent-particle optics (12 atoms, 48 k-points, 1 k-point for the optics, 42 empty bands): 2.3 min on 4 vCPUs (Intel Xeon).", "Together these used 63 vCPU-minutes."]}}